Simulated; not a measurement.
{"formula": "La2Ir3Ge5", "space_group": "Ibam", "property": "surface energy and work function", "of": {"face": "(0 1 0)", "termination": "Ge, with Ir at 1.59 Å beneath it as cut"}, "method": {"name": "r²SCAN on a slab", "program": "dft", "known_error": "In our r²SCAN tests, work functions were 0.2 eV too low on average and up to 0.7 (37 faces of 16 crystals), and five elements' mean surface energies within 21% of measurement; compounds' are untested."}, "notes": ["The surface stress is rough: in our test on one face of a metal, it went from 0.8 to 1.9 N/m with the mesh and the thickness.", "The cut isn't flat, but goes round some atoms.", "The cut breaks 19.1 La–Ge (3.30 to 3.37 Å), 12.7 Ge–Ge (2.69 Å), 6.4 Ir–Ge (2.75 Å) and 6.4 La–Ir (3.20 Å) bonds per nm², for the two new faces together.", "The slab is bare and stoichiometric. A learned potential (PET-OMat) chose its cut and starting positions, from which r²SCAN relaxed it. A reconstruction may have been missed, and no other thickness was tried.", "The values leave out spin–orbit coupling."], "structure": {"cell": {"a": 10.264, "b": 12.06, "c": 6.123}, "sites": [["La", "8j", 0.2306, 0.3685, 0], ["Ir", "4a", 0, 0, 0.25], ["Ir", "8j", 0.111, 0.6403, 0], ["Ge", "4b", 0.5, 0, 0.25], ["Ge", "8g", 0, 0.2278, 0.25], ["Ge", "8j", 0.1561, 0.1019, 0]], "relaxed_in": "r²SCAN", "starting_structure": "a calculated one from the Materials Project", "slab": {"atoms": 40, "thickness_A": 12.1, "surface_cell": {"a": 6.12, "b": 10.26, "gamma": 90.0}}}, "values": {"surface_energy_J_per_m2": 1.07, "work_function_eV": 3.84, "tensile_surface_stress_averaged_over_directions_N_per_m": 1.4, "outer_atoms_move_out_from_slab_middle_A": {"Ge": -0.32}}, "ground_state": {"method": "r²SCAN", "program": "dft", "energy_above_hull_meV_per_atom": 0, "magnetic_order": "none"}, "run_times": {"this_property": ["The learned potential PET-OMat, first guess at the structure, which DFT may not use (20 atoms): 12 s on 4 vCPUs (AMD EPYC).", "The learned potential PET-OMat, screening and relaxations of candidate slabs, 3 runs (at most 112 atoms): from 92 s (1 face) to 4.0 min (13 faces) on 16 vCPUs, summing to 7.2 min.", "r²SCAN relaxation in a fixed cell (40 atoms, 24 k-points, cell with vacuum, 5 steps): 5 s on one H100 GPU.", "r²SCAN relaxation in a fixed cell, 3 runs (cell with vacuum): from 70 s (40 atoms, 36 k-points, 7 steps) to 6.0 min (100 atoms, 12 k-points, 8 steps) on 16 vCPUs, summing to 13 min.", "r²SCAN single point, 8 runs: from 55 s (40 atoms, 54 k-points, cell with vacuum) to 11 min (80 atoms, 35 k-points, cell with vacuum) on 16 vCPUs, summing to 31 min.", "Together these used 14 vCPU-hours and 5 s of an H100.", "These runs were for 4 cuts of its faces together."]}}